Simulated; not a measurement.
{"formula": "Y2In2AlSn3", "space_group": "Pmmm", "property": "Bader charges", "method": {"name": "r²SCAN, with Bader's analysis of the density", "program": "our DFT code", "known_error": "In our tests on over 100 crystals, our DFT code's and VASP's mean charges of an element differed by 0.01 e in the median, and by about 0.3 e at most, in perchlorates, where our DFT code's match a calculation with all the electrons."}, "notes": ["Sites are numbered by element in the order of the structure's list, and are given only where an element's atoms differ by 0.05 e or more.", "A Bader charge is not an oxidation state: in a salt it's usually smaller, and in an alloy it also counts how the atoms share the space.", "Our own script averages the atoms' charges, and gives any maximum of the density on a bond between two like atoms of a non-metal or metalloid to those atoms.", "Electrons between the atoms, as in an electride, count as an atom's unless the density has a maximum there.", "The values leave out spin–orbit coupling."], "values": {"mean_charges_e": {"Y": 1.51, "In": -0.38, "Al": -0.23, "Sn": -0.68}, "charges_of_unlike_sites_e": {"Sn1": -0.8, "Sn2": -0.64, "Sn3": -0.59}, "mean_basin_volumes_Å3": {"Y": 16.9, "In": 25.9, "Al": 22.4, "Sn": 29.1}}, "structure": {"cell": {"a": 4.617, "b": 4.711, "c": 8.973}, "sites": [["Y", "2q", 0, 0, 0.2463], ["In", "2t", 0.5, 0.5, 0.2365], ["Al", "1e", 0, 0.5, 0], ["Sn", "1b", 0.5, 0, 0], ["Sn", "1d", 0.5, 0, 0.5], ["Sn", "1g", 0, 0.5, 0.5]], "relaxed_in": "r²SCAN", "starting_structure": "a calculated one, made by putting other elements into a structure from the Materials Project or the Crystallography Open Database and relaxing it with the learned potential PET-OMat"}, "ground_state": {"method": "r²SCAN", "program": "our DFT code", "energy_above_hull_meV_per_atom": 62, "magnetic_order": "none"}, "run_times": {"this_property": ["Our DFT code, r²SCAN single point with Bader charges (8 atoms, 448 k-points): 27 s on 4 vCPUs (AMD EPYC)."]}}